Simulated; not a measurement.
{"formula": "C18H38FeN14Ni", "space_group": "P-1", "property": "relaxed structure and formation energy", "method": {"name": "r²SCAN+rVV10", "program": "dft", "known_error": "On molecular and organic crystals with hydrogen in our tests, none with a Hubbard U, it put 14 formation energies 0.1 eV per atom below their measured enthalpies, and made volumes 5% too small, on average. Its competing phases and elements may have used any of our builds. Put on one zero, their energies agreed within 0.13 meV per atom in nine of ten, but about one magnetic run in fifty ended in another state."}, "notes": ["The hull is built from a list of measured and predicted phases of these elements, in the same method. Most of those were relaxed by a learned potential and then loosely by DFT, which in a few left the potential's cell as it was.", "In our tests the cohesive energies of 22 transition metals missed by 0.4 eV per atom on average, and a compound carries its elements' errors in proportion.", "The formation energy leaves out zero-point energy, which matters with so much hydrogen, and in our tests those of compounds rich in N–H bonds lay 0.06 to 0.19 eV per atom below their measured enthalpies.", "The cohesive energy is relative to free atoms, and not to free molecules.", "An organic compound can lie far above the hull and still keep, since its bonds change only over high barriers.", "The groups are judged by their atoms' distances, and leave out bonds to metals.", "A label such as C1 counts that element's sites, in the structure's order.", "Our list of phases has no other structure of this formula, so none was compared.", "Without a U, the gap in r²SCAN+rVV10 of a compound with moments on an open d shell can be several times too narrow.", "r²SCAN+rVV10 can choose the wrong magnetic order, or give one to a crystal that really has none."], "caution": "Some of these results are doubtful; see the notes after them.", "structure": {"cell": {"a": 8.593, "b": 8.748, "c": 9.27, "alpha": 91.85, "beta": 100.11, "gamma": 119.96}, "sites": [["Ni", "1a", 0, 0, 0], ["Fe", "1g", 0, 0.5, 0.5], ["C", "2i", 0.1289, 0.4341, 0.6446], ["C", "2i", 0.1567, 0.7402, 0.5824], ["C", "2i", 0.1553, 0.5198, 0.3731], ["C", "2i", 0.159, 0.7733, 0.0361], ["C", "2i", 0.225, 0.1267, 0.3162], ["C", "2i", 0.2576, 0.906, 0.1778], ["C", "2i", 0.3827, 0.1691, 0.957], ["C", "2i", 0.3898, 0.2142, 0.1184], ["C", "2i", 0.4092, 0.2214, 0.4278], ["N", "2i", 0.0281, 0.2566, 0.011], ["N", "2i", 0.1932, 0.0874, 0.867], ["N", "2i", 0.2097, 0.3917, 0.7338], ["N", "2i", 0.2379, 0.0656, 0.1708], ["N", "2i", 0.2535, 0.8898, 0.6355], ["N", "2i", 0.2501, 0.5288, 0.2926], ["N", "2i", 0.3835, 0.2368, 0.5803], ["H", "2i", 0.0919, 0.3382, 0.1102], ["H", "2i", 0.1031, 0.3252, 0.9368], ["H", "2i", 0.1256, 0.0098, 0.3581], ["H", "2i", 0.158, 0.651, 0.0598], ["H", "2i", 0.1736, -0.0082, 0.7879], ["H", "2i", 0.1831, 0.1832, 0.8125], ["H", "2i", 0.1725, 0.2172, 0.3009], ["H", "2i", 0.1948, 0.8381, 0.2669], ["H", "2i", 0.2288, 0.8189, 0.9451], ["H", "2i", 0.3019, 0.289, 0.5932], ["H", "2i", 0.3285, 0.1097, 0.6137], ["H", "2i", 0.3749, 0.3304, 0.1333], ["H", "2i", 0.4032, 0.9456, 0.2074], ["H", "2i", 0.4311, 0.0763, 0.9459], ["H", "2i", 0.4782, 0.2912, 0.9177], ["H", "2i", 0.4821, 0.1489, 0.4277], ["H", "2i", 0.4994, 0.3552, 0.4041], ["H", "2i", 0.5142, 0.3226, 0.6486], ["H", "2i", 0.4753, 0.7509, 0.815]], "relaxed_in": "r²SCAN+rVV10", "before_relaxation": {"source": "a measured one from the Crystallography Open Database", "space_group": "P-1", "cell": {"a": 8.674, "b": 8.788, "c": 9.38, "alpha": 92.45, "beta": 99.7, "gamma": 119.56}, "sites": [["Ni", "1a", 0, 0, 0], ["Fe", "1g", 0, 0.5, 0.5], ["C", "2i", 0.1298, 0.4355, 0.6459], ["C", "2i", 0.1529, 0.7428, 0.5824], ["C", "2i", 0.1601, 0.523, 0.3742], ["C", "2i", 0.1639, 0.7774, 0.0329], ["C", "2i", 0.2261, 0.1273, 0.3122], ["C", "2i", 0.2574, 0.9086, 0.1729], ["C", "2i", 0.3783, 0.1724, 0.9551], ["C", "2i", 0.3858, 0.2145, 0.115], ["C", "2i", 0.4064, 0.2174, 0.4218], ["N", "2i", 0.0202, 0.2528, 0.0149], ["N", "2i", 0.1911, 0.092, 0.8679], ["N", "2i", 0.2077, 0.3948, 0.7328], ["N", "2i", 0.2365, 0.0665, 0.1665], ["N", "2i", 0.2436, 0.8899, 0.6316], ["N", "2i", 0.2549, 0.5343, 0.2975], ["N", "2i", 0.3797, 0.2359, 0.5716], ["H", "2i", 0.0679, 0.3085, 0.1076], ["H", "2i", 0.0923, 0.3203, 0.9573], ["H", "2i", 0.139, 0.0263, 0.3502], ["H", "2i", 0.1581, 0.6668, 0.0498], ["H", "2i", 0.1681, 0.0014, 0.8026], ["H", "2i", 0.1804, 0.1728, 0.818], ["H", "2i", 0.1815, 0.2089, 0.3016], ["H", "2i", 0.2079, 0.8495, 0.253], ["H", "2i", 0.2321, 0.8236, 0.9577], ["H", "2i", 0.3098, 0.2832, 0.5728], ["H", "2i", 0.3265, 0.13, 0.6003], ["H", "2i", 0.3776, 0.32, 0.1298], ["H", "2i", 0.3857, 0.9472, 0.1933], ["H", "2i", 0.4226, 0.0915, 0.9441], ["H", "2i", 0.4565, 0.2801, 0.9192], ["H", "2i", 0.4653, 0.1485, 0.4168], ["H", "2i", 0.4848, 0.3334, 0.3975], ["H", "2i", 0.4869, 0.3058, 0.6321], ["H", "2i", 0.4985, 0.7612, 0.8273]]}}, "values": {"formation_energy_eV_per_atom": -0.125, "energy_above_hull_meV_per_atom": 139, "cohesive_energy_eV_per_atom": 4.35, "band_gap_eV": 2.99, "gap_is_direct": false, "least_direct_gap_eV": 3.46, "density_g_per_cm3": 1.59, "volume_Å3_per_atom": 8.17, "magnetic_order": "ferromagnetic", "kind_of_order_is_decided_in_this_method": false, "net_moment_μB_per_formula_unit": 2.0, "covalent_groups_of_non_metals_per_formula_unit": {"CN": 6, "C6H19N4": 2}, "dimensions_of_bonding": 0, "is_polar": false, "nearest_neighbours_Å": {"N–H": 1.02, "C–H": 1.09, "C–N": 1.17, "Fe–C": 1.88, "Ni–N": 2.09}, "neighbours": {"Ni": "6 N (2 at 2.09, 2 at 2.13 and 2 at 2.16 Å) [NiN₆ octahedron, angles 82 to 98°]", "Fe": "6 C at 1.88 Å [FeC₆ octahedron]", "C1, C2 and C3": "1 N at 1.17 Å and 1 Fe at 1.88 Å (N–C–Fe 179°)", "C4, C5, C6, C7, C8 and C9": "2 H at 1.09 to 1.10 Å (107 to 108° apart), 1 N at 1.47 to 1.49 Å and 1 C at 1.52 Å (N–C–C 109 to 113°)", "N1 and N2": "2 H at 1.02 Å (106 to 107° apart), 1 C at 1.47 to 1.48 Å and 1 Ni at 2.09 to 2.13 Å (C–N–Ni 107 to 111°)", "N3, N5 and N6": "1 C at 1.17 Å", "N4": "3 C (2 at 1.48 and 1 at 1.49 Å) and 1 Ni at 2.16 Å", "N7": "3 H (1 at 1.03 and 2 at 1.05 Å) and 1 C at 1.48 Å", "H1, H2, H5 and H10": "1 N at 1.02 to 1.03 Å, facing 1 N at 2.03 to 2.20 Å (N–H···N 148 to 171°)", "H3, H4, H7, H8, H9, H12, H13, H14, H15, H16, H17 and H19": "1 C at 1.09 to 1.10 Å", "H6": "1 N at 1.02 Å, facing 1 N at 1.91 Å (N–H···N 169°)", "H11 and H18": "1 N at 1.05 Å, facing 1 N at 1.73 to 1.74 Å (N–H···N 162 to 167°)"}, "lowest_mixture_of_other_formulas": [{"formula": "NH3", "space_group": "P2_13", "share_of_atoms": 0.685, "formation_energy_eV_per_atom": -0.365, "structure_is_from": "the Materials Project"}, {"formula": "C", "share_of_atoms": 0.243}, {"formula": "C3H6N6", "space_group": "P2_1/c", "share_of_atoms": 0.035, "formation_energy_eV_per_atom": -0.23}, {"formula": "FeN", "space_group": "F-43m", "share_of_atoms": 0.018, "formation_energy_eV_per_atom": -0.187, "structure_is_from": "the Materials Project"}, {"formula": "FeNi3", "space_group": "Pm-3m", "share_of_atoms": 0.018, "formation_energy_eV_per_atom": -0.13, "structure_is_from": "the Materials Project"}], "energy_above_that_mixture_meV_per_atom": 139}, "measured": ["Measured at an unlisted temperature: a = 8.674 Å, b = 8.788 Å, c = 9.380 Å, α = 92.45°, β = 99.70° and γ = 119.56° (Acta Crystallographica E, 2007; COD 2213327). The relaxed volume is 3.0% smaller. In the measured cell, the relaxed fractional coordinates put every atom but H within 0.09 Å of its measured place, and every H within 0.24 Å. A measured place of H is often rough, above all where it was found with X-rays, which hardly see H and put it too near the atom that it is bonded to."], "notes_on_the_results": {"notes": ["DFT reaches this structure both by itself and after a learned potential has taken the relaxation's first steps. No distortion of lower symmetry was looked for, except any that an order of spins or orbitals brings, so the crystal may be unstable against one.", "Another state ties with parallel spins, which are shown by convention.", "The strongest bonds, judged by their lengths, form separate NiC₁₂N₈H₃₈ and FeC₆N₆ groups, and the shortest contact between those is N–H at 1.73 Å. Between atoms other than H it is N–N at 2.76 Å.", "The formation energy is relative to ferromagnetic fcc Ni, ferromagnetic bcc Fe, graphite, N₂ molecules and H₂ molecules.", "The magnetic order is undecided, since the lowest states are too close to rank with confidence. The spins lie 8.6 Å or more apart and hardly couple, so they would be paramagnetic at all but the lowest temperatures.", "The gap depends on the order: in r²SCAN+rVV10 and on the same k-points, another state, with opposed spins and no net moment, has a gap that is 0.05 eV wider.", "The band gap runs from the top of the valence bands at the zone-boundary point k = (0, 0, 0.5) in the majority spin to the bottom of the conduction bands at the zone-boundary point k = (0, 0.5, 0) in the other. The least direct gap within one spin lies at the zone-boundary point k = (−0.5, 0.5, 0.5). Here k is in the reciprocal axes of the conventional cell."]}, "run_times": {"relaxation_and_ground_state": ["The learned potential PET-OMat, first guess at the structure, which DFT may not use (72 atoms): 41 s on 4 vCPUs (AMD EPYC).", "r²SCAN+rVV10 single point, 19 runs: from 9 s (72 atoms, 18 k-points, spin-polarised, light settings) to 82 s (72 atoms, 80 k-points, spin-polarised) on 16 vCPUs, summing to 6.6 min.", "r²SCAN+rVV10 relaxation, 4 runs (spin-polarised): from 30 s (72 atoms, 12 k-points, 9 steps) to 1.7 min (144 atoms, 40 k-points, 2 steps) on 16 vCPUs (AMD EPYC), summing to 4.1 min.", "r²SCAN+rVV10 single point with band energies, 2 runs (72 atoms, 80 k-points, spin-polarised): 79 s (bands at 73 k-points) and 2.3 min (bands at 109 k-points) on 16 vCPUs (AMD EPYC).", "Together these used 3.9 vCPU-hours."]}}